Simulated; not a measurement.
{"material": "amorphous Ge₁O₁.₄₅N₀.₃₆ on GaN", "family": "amorphous insulators on GaN and silicon carbide", "design": {"channel": "GaN", "host": "Ge", "guest": null, "share": 0.5, "nitrogen": 0.2}, "what": "one periodic stack of amorphous Ge₁O₁.₄₅N₀.₃₆ and GaN(0001), with two interfaces", "formula": "Ga120Ge44H18N138O70", "method": "Quenched from the melt with the learned potential PET-MAD, and partly relaxed in r²SCAN with the channel's inner planes held. The barriers use this stack's line-up, HSE06 edges for the channel, and dielectric-dependent PBE0 edges for the vibrating glass. The channel is two mirrored halves, whose backs are capped with hydrogen and face each other across a gap.", "check_against_measurements": {"summary": "Barriers for holes were compared with 18 photoemission values from three groups, mostly of simple oxides on GaN. A change of insulator within one group's values was 0.63 eV off, against 1.03 eV for predicting no change, but among the metal oxides alone it was hardly better than predicting no change. Barriers for electrons failed the same check (1.6 eV off, no better than no change), and oxynitrides, the interface's own dipole and the other properties are unchecked.", "properties": {"barrier for holes": {"bar": "missed, with an error in a change of 0.63 eV, where 0.5 was allowed and predicting no change gives 1.03", "least_change_taken_as_resolved": "0.65 eV"}}, "failed": {"barrier for electrons": "an error in a change of 1.63 eV, against a bar of 0.50 and 1.60 for predicting no change"}}, "known_limit": "Against 12 measured cases on GaN and SiC, ten of this method's conduction edges were within about 0.8 eV, as often high as low. MgO's was about 3 eV too low, and that of an oxide of Al and Ti 1.5 eV too high. So a change in the barrier for electrons between insulators was no better than predicting none.", "caveats": ["By our own rule, a cell is partly crystallised if its cations' strongest Bragg peak is over half a perfect crystal's. Glassy ones have 0.15 to 0.4 of it, and some lie between.", "The hybrid's gaps of these glasses can miss those of real films by about 2 eV either way. Silica's is 9.9 eV against a measured 8.9 (Afanas'ev and Stesmans, 2000), and MgO's barriers on GaN are 2.3 eV for holes and 0.1 for electrons, against a measured 1.2 and 2.8 (Supardan and colleagues, 2019)."], "quench_ps": 13.8, "partly_crystallised": false, "strongest_bragg_peak_of_the_cations": 0.204, "barriers_ev": {"electrons": null, "holes": null}, "r2scan_gap_at_one_k_point_ev": 0.021, "largest_force_left_ev_angstrom": 0.307, "structure_from_learned_potential": {"lattice_angstrom": [[9.567, 5.524, 0.0], [-9.567, 5.524, 0.0], [0.0, 0.0, 50.477]], "sites_fractional": [["Ga", 0.0025, 0.5008, 0.5578], ["Ga", 0.1733, 0.8332, 0.5548], ["Ga", 0.9992, 0.9947, 0.5596], ["Ga", 0.1673, 0.3306, 0.5538], ["Ga", 0.3407, 0.6634, 0.5551], ["Ga", 0.3377, 0.1705, 0.5565], ["Ga", 0.5052, 0.5005, 0.5546], ["Ga", 0.6824, 0.827, 0.5569], ["Ga", 0.5016, 0.9997, 0.5553], ["Ga", 0.6732, 0.3322, 0.5506], ["Ga", 0.8304, 0.6565, 0.5541], ["Ga", 0.8323, 0.1703, 0.5543], ["N", 0.1736, 0.666, 0.5439], ["N", 0.3356, 0.0023, 0.543], ["N", 0.1665, 0.1628, 0.5439], ["N", 0.335, 0.4957, 0.5427], ["N", 0.51, 0.8318, 0.5456], ["N", 0.506, 0.3344, 0.5428], ["N", 0.6692, 0.6622, 0.5407], ["N", 0.8387, 0.004, 0.5448], ["N", 0.6632, 0.1616, 0.541], ["N", 0.8416, 0.4952, 0.5414], ["N", 0.0023, 0.83, 0.5449], ["N", 0.0034, 0.3363, 0.5431], ["Ga", 0.167, 0.6661, 0.5046], ["Ga", 0.3337, 0.0009, 0.5043], ["Ga", 0.1661, 0.1653, 0.5048], ["Ga", 0.3335, 0.4993, 0.5039], ["Ga", 0.502, 0.8331, 0.505], ["Ga", 0.4998, 0.3335, 0.5038], ["Ga", 0.6668, 0.6664, 0.5033], ["Ga", 0.8346, 0.0004, 0.5051], ["Ga", 0.666, 0.1653, 0.5029], ["Ga", 0.8355, 0.5002, 0.5032], ["Ga", 0.0004, 0.8339, 0.5051], ["Ga", 0.0004, 0.3346, 0.5043], ["N", 0.0, 0.5, 0.4917], ["N", 0.1667, 0.8333, 0.4917], ["N", 0.0, 0.0, 0.4917], ["N", 0.1667, 0.3333, 0.4917], ["N", 0.3333, 0.6667, 0.4917], ["N", 0.3333, 0.1667, 0.4917], ["N", 0.5, 0.5, 0.4917], ["N", 0.6667, 0.8333, 0.4917], ["N", 0.5, 0.0, 0.4917], ["N", 0.6667, 0.3333, 0.4917], ["N", 0.8333, 0.6667, 0.4917], ["N", 0.8333, 0.1667, 0.4917], ["Ga", 0.0, 0.5, 0.4529], ["Ga", 0.1667, 0.8333, 0.4529], ["Ga", 0.0, 0.0, 0.4529], ["Ga", 0.1667, 0.3333, 0.4529], ["Ga", 0.3333, 0.6667, 0.4529], ["Ga", 0.3333, 0.1667, 0.4529], ["Ga", 0.5, 0.5, 0.4529], ["Ga", 0.6667, 0.8333, 0.4529], ["Ga", 0.5, 0.0, 0.4529], ["Ga", 0.6667, 0.3333, 0.4529], ["Ga", 0.8333, 0.6667, 0.4529], ["Ga", 0.8333, 0.1667, 0.4529], ["N", 0.1667, 0.6667, 0.4403], ["N", 0.3333, 1.0, 0.4403], ["N", 0.1667, 0.1667, 0.4403], ["N", 0.3333, 0.5, 0.4403], ["N", 0.5, 0.8333, 0.4403], ["N", 0.5, 0.3333, 0.4403], ["N", 0.6667, 0.6667, 0.4403], ["N", 0.8333, 1.0, 0.4403], ["N", 0.6667, 0.1667, 0.4403], ["N", 0.8333, 0.5, 0.4403], ["N", 0.0, 0.8333, 0.4403], ["N", 1.0, 0.3333, 0.4403], ["Ga", 0.1667, 0.6667, 0.4015], ["Ga", 0.3333, 1.0, 0.4015], ["Ga", 0.1667, 0.1667, 0.4015], ["Ga", 0.3333, 0.5, 0.4015], ["Ga", 0.5, 0.8333, 0.4015], ["Ga", 0.5, 0.3333, 0.4015], ["Ga", 0.6667, 0.6667, 0.4015], ["Ga", 0.8333, 1.0, 0.4015], ["Ga", 0.6667, 0.1667, 0.4015], ["Ga", 0.8333, 0.5, 0.4015], ["Ga", 0.0, 0.8333, 0.4015], ["Ga", 1.0, 0.3333, 0.4015], ["N", 0.0, 0.5, 0.3888], ["N", 0.1667, 0.8333, 0.3888], ["N", 0.0, 0.0, 0.3888], ["N", 0.1667, 0.3333, 0.3888], ["N", 0.3333, 0.6667, 0.3888], ["N", 0.3333, 0.1667, 0.3888], ["N", 0.5, 0.5, 0.3888], ["N", 0.6667, 0.8333, 0.3888], ["N", 0.5, 0.0, 0.3888], ["N", 0.6667, 0.3333, 0.3888], ["N", 0.8333, 0.6667, 0.3888], ["N", 0.8333, 0.1667, 0.3888], ["Ga", 0.0, 0.5, 0.35], ["Ga", 0.1667, 0.8333, 0.35], ["Ga", 0.0, 0.0, 0.35], ["Ga", 0.1667, 0.3333, 0.35], ["Ga", 0.3333, 0.6667, 0.35], ["Ga", 0.3333, 0.1667, 0.35], ["Ga", 0.5, 0.5, 0.35], ["Ga", 0.6667, 0.8333, 0.35], ["Ga", 0.5, 0.0, 0.35], ["Ga", 0.6667, 0.3333, 0.35], ["Ga", 0.8333, 0.6667, 0.35], ["Ga", 0.8333, 0.1667, 0.35], ["N", 0.1667, 0.6667, 0.3374], ["N", 0.3333, 1.0, 0.3374], ["N", 0.1667, 0.1667, 0.3374], ["N", 0.3333, 0.5, 0.3374], ["N", 0.5, 0.8333, 0.3374], ["N", 0.5, 0.3333, 0.3374], ["N", 0.6667, 0.6667, 0.3374], ["N", 0.8333, 1.0, 0.3374], ["N", 0.6667, 0.1667, 0.3374], ["N", 0.8333, 0.5, 0.3374], ["N", 0.0, 0.8333, 0.3374], ["N", 1.0, 0.3333, 0.3374], ["H", 0.3333, 1.0, 0.3171], ["H", 0.1667, 0.1667, 0.3171], ["H", 0.3333, 0.5, 0.3171], ["H", 0.5, 0.8333, 0.3171], ["H", 0.6667, 0.6667, 0.3171], ["H", 0.6667, 0.1667, 0.3171], ["H", 0.8333, 0.5, 0.3171], ["H", 0.0, 0.8333, 0.3171], ["H", 1.0, 0.3333, 0.3171], ["Ga", 0.0001, 0.5023, 0.0008], ["Ga", 0.1719, 0.8407, 0.001], ["Ga", 0.0016, 0.9992, 0.0072], ["Ga", 0.1659, 0.3327, 0.0017], ["Ga", 0.3326, 0.6653, 0.9994], ["Ga", 0.3362, 0.174, 0.0025], ["Ga", 0.5047, 0.5094, 0.0005], ["Ga", 0.6657, 0.8333, 0.0001], ["Ga", 0.5025, 0.0019, 0.0008], ["Ga", 0.6683, 0.3356, 0.0011], ["Ga", 0.8375, 0.6779, 0.0007], ["Ga", 0.832, 0.1666, 0.0029], ["N", 0.1662, 0.6682, 0.0112], ["N", 0.3388, 0.0074, 0.0133], ["N", 0.168, 0.1678, 0.014], ["N", 0.3328, 0.4991, 0.0128], ["N", 0.4981, 0.8328, 0.0123], ["N", 0.5041, 0.3407, 0.012], ["N", 0.6706, 0.6722, 0.0134], ["N", 0.8341, 0.0006, 0.0126], ["N", 0.6676, 0.169, 0.0134], ["N", 0.8355, 0.5064, 0.0109], ["N", 0.0058, 0.8358, 0.0146], ["N", 0.9993, 0.3364, 0.0125], ["Ga", 0.1674, 0.6671, 0.0515], ["Ga", 0.3343, 0.0007, 0.0521], ["Ga", 0.1682, 0.168, 0.0532], ["Ga", 0.334, 0.5006, 0.0517], ["Ga", 0.4993, 0.8329, 0.0515], ["Ga", 0.5009, 0.335, 0.0519], ["Ga", 0.667, 0.6674, 0.052], ["Ga", 0.8317, 0.9992, 0.0527], ["Ga", 0.6658, 0.1665, 0.0523], ["Ga", 0.8338, 0.5011, 0.0516], ["Ga", 0.0008, 0.8321, 0.0531], ["Ga", 0.0003, 0.3342, 0.0522], ["N", 0.0, 0.5, 0.0641], ["N", 0.1667, 0.8333, 0.0641], ["N", 0.0, 0.0, 0.0641], ["N", 0.1667, 0.3333, 0.0641], ["N", 0.3333, 0.6667, 0.0641], ["N", 0.3333, 0.1667, 0.0641], ["N", 0.5, 0.5, 0.0641], ["N", 0.6667, 0.8333, 0.0641], ["N", 0.5, 0.0, 0.0641], ["N", 0.6667, 0.3333, 0.0641], ["N", 0.8333, 0.6667, 0.0641], ["N", 0.8333, 0.1667, 0.0641], ["Ga", 0.0, 0.5, 0.1029], ["Ga", 0.1667, 0.8333, 0.1029], ["Ga", 0.0, 0.0, 0.1029], ["Ga", 0.1667, 0.3333, 0.1029], ["Ga", 0.3333, 0.6667, 0.1029], ["Ga", 0.3333, 0.1667, 0.1029], ["Ga", 0.5, 0.5, 0.1029], ["Ga", 0.6667, 0.8333, 0.1029], ["Ga", 0.5, 0.0, 0.1029], ["Ga", 0.6667, 0.3333, 0.1029], ["Ga", 0.8333, 0.6667, 0.1029], ["Ga", 0.8333, 0.1667, 0.1029], ["N", 0.1667, 0.6667, 0.1156], ["N", 0.3333, 1.0, 0.1156], ["N", 0.1667, 0.1667, 0.1156], ["N", 0.3333, 0.5, 0.1156], ["N", 0.5, 0.8333, 0.1156], ["N", 0.5, 0.3333, 0.1156], ["N", 0.6667, 0.6667, 0.1156], ["N", 0.8333, 1.0, 0.1156], ["N", 0.6667, 0.1667, 0.1156], ["N", 0.8333, 0.5, 0.1156], ["N", 0.0, 0.8333, 0.1156], ["N", 1.0, 0.3333, 0.1156], ["Ga", 0.1667, 0.6667, 0.1544], ["Ga", 0.3333, 1.0, 0.1544], ["Ga", 0.1667, 0.1667, 0.1544], ["Ga", 0.3333, 0.5, 0.1544], ["Ga", 0.5, 0.8333, 0.1544], ["Ga", 0.5, 0.3333, 0.1544], ["Ga", 0.6667, 0.6667, 0.1544], ["Ga", 0.8333, 1.0, 0.1544], ["Ga", 0.6667, 0.1667, 0.1544], ["Ga", 0.8333, 0.5, 0.1544], ["Ga", 0.0, 0.8333, 0.1544], ["Ga", 1.0, 0.3333, 0.1544], ["N", 0.0, 0.5, 0.167], ["N", 0.1667, 0.8333, 0.167], ["N", 0.0, 0.0, 0.167], ["N", 0.1667, 0.3333, 0.167], ["N", 0.3333, 0.6667, 0.167], ["N", 0.3333, 0.1667, 0.167], ["N", 0.5, 0.5, 0.167], ["N", 0.6667, 0.8333, 0.167], ["N", 0.5, 0.0, 0.167], ["N", 0.6667, 0.3333, 0.167], ["N", 0.8333, 0.6667, 0.167], ["N", 0.8333, 0.1667, 0.167], ["Ga", 0.0, 0.5, 0.2058], ["Ga", 0.1667, 0.8333, 0.2058], ["Ga", 0.0, 0.0, 0.2058], ["Ga", 0.1667, 0.3333, 0.2058], ["Ga", 0.3333, 0.6667, 0.2058], ["Ga", 0.3333, 0.1667, 0.2058], ["Ga", 0.5, 0.5, 0.2058], ["Ga", 0.6667, 0.8333, 0.2058], ["Ga", 0.5, 0.0, 0.2058], ["Ga", 0.6667, 0.3333, 0.2058], ["Ga", 0.8333, 0.6667, 0.2058], ["Ga", 0.8333, 0.1667, 0.2058], ["N", 0.1667, 0.6667, 0.2185], ["N", 0.3333, 1.0, 0.2185], ["N", 0.1667, 0.1667, 0.2185], ["N", 0.3333, 0.5, 0.2185], ["N", 0.5, 0.8333, 0.2185], ["N", 0.5, 0.3333, 0.2185], ["N", 0.6667, 0.6667, 0.2185], ["N", 0.8333, 1.0, 0.2185], ["N", 0.6667, 0.1667, 0.2185], ["N", 0.8333, 0.5, 0.2185], ["N", 0.0, 0.8333, 0.2185], ["N", 1.0, 0.3333, 0.2185], ["H", 0.3333, 1.0, 0.2387], ["H", 0.1667, 0.1667, 0.2387], ["H", 0.3333, 0.5, 0.2387], ["H", 0.5, 0.8333, 0.2387], ["H", 0.6667, 0.6667, 0.2387], ["H", 0.6667, 0.1667, 0.2387], ["H", 0.8333, 0.5, 0.2387], ["H", 0.0, 0.8333, 0.2387], ["H", 1.0, 0.3333, 0.2387], ["O", 0.2632, 0.7377, 0.686], ["Ge", 0.3644, 0.9477, 0.6137], ["Ge", 0.4913, 0.6329, 0.613], ["O", 0.6925, 0.4877, 0.6743], ["Ge", 0.1025, 0.9142, 0.6142], ["Ge", 0.3645, 0.4355, 0.8904], ["O", 0.4043, 0.3091, 0.8285], ["N", 0.3149, 0.1413, 0.7376], ["O", 0.5903, 0.8171, 0.6106], ["Ge", 0.2304, 0.2453, 0.9426], ["Ge", 0.4071, 0.5758, 0.946], ["O", 0.5591, 0.986, 0.8283], ["O", 0.7898, 0.8164, 0.9175], ["O", 0.499, 0.0234, 0.5913], ["N", 0.4999, 0.0258, 0.9625], ["N", 0.16, 0.9479, 0.6926], ["O", 0.2093, 0.5438, 0.6404], ["O", 0.6647, 0.8675, 0.6622], ["O", 0.3279, 0.0282, 0.9188], ["Ge", 0.1585, 0.5716, 0.6717], ["Ge", 0.9908, 0.301, 0.9495], ["O", 0.5261, 0.5539, 0.9645], ["Ge", 0.2663, 0.3134, 0.812], ["Ge", 0.7921, 0.6944, 0.6077], ["O", 0.679, 0.3214, 0.9635], ["O", 0.6643, 0.0955, 0.6368], ["N", 0.052, 0.0307, 0.5971], ["O", 0.1775, 0.9661, 0.8743], ["Ge", 0.3282, 0.5419, 0.7662], ["O", 0.4845, 0.7034, 0.7663], ["Ge", 0.3111, 0.42, 0.7054], ["O", 0.1523, 0.3421, 0.5928], ["O", 0.1184, 0.2743, 0.8325], ["O", 0.0339, 0.8088, 0.9172], ["Ge", 0.3402, 0.02, 0.953], ["O", 0.9858, 0.2648, 0.9155], ["Ge", 0.6615, 0.5547, 0.7098], ["O", 0.8001, 0.5614, 0.9261], ["O", 0.656, 0.8654, 0.9646], ["O", 0.8223, 0.1714, 0.9642], ["Ge", 0.173, 0.5048, 0.6075], ["O", 0.4555, 0.172, 0.6885], ["O", 0.7511, 0.2791, 0.6895], ["Ge", 0.2294, 0.227, 0.7534], ["Ge", 0.8767, 0.7405, 0.9342], ["O", 0.0097, 0.706, 0.7124], ["O", 0.2965, 0.8684, 0.7369], ["Ge", 0.3341, 0.9731, 0.864], ["O", 0.3264, 0.1793, 0.9631], ["O", 0.3726, 0.2329, 0.5907], ["N", 0.037, 0.5312, 0.5959], ["O", 0.9918, 0.8946, 0.7435], ["O", 0.2075, 0.2345, 0.6371], ["O", 0.1911, 0.8796, 0.9653], ["O", 0.8711, 0.7609, 0.9675], ["Ge", 0.9529, 0.5648, 0.6241], ["Ge", 0.9214, 0.0068, 0.7409], ["O", 0.3423, 0.5732, 0.8777], ["O", 0.5902, 0.809, 0.7142], ["Ge", 0.5864, 0.9153, 0.6378], ["O", 0.3651, 0.8494, 0.8813], ["O", 0.2941, 0.9382, 0.831], ["O", 0.61, 0.8342, 0.8683], ["Ge", 0.4099, 0.9305, 0.808], ["N", 0.7888, 0.3859, 0.6306], ["Ge", 0.8023, 0.234, 0.6198], ["O", 0.8009, 0.2333, 0.5858], ["N", 0.3221, 0.4131, 0.7418], ["O", 0.1861, 0.5652, 0.7608], ["Ge", 0.159, 0.6955, 0.7766], ["Ge", 0.8069, 0.4167, 0.6667], ["O", 0.9702, 0.4533, 0.9565], ["O", 0.4929, 0.322, 0.6417], ["O", 0.3209, 0.477, 0.7987], ["Ge", 0.1927, 0.8122, 0.7069], ["O", 0.5221, 0.4432, 0.8789], ["Ge", 0.6924, 0.9734, 0.8445], ["N", 0.8252, 0.1398, 0.8652], ["Ge", 0.4202, 0.2806, 0.8617], ["Ge", 0.3419, 0.2081, 0.6244], ["O", 0.6709, 0.6422, 0.6338], ["Ge", 0.2886, 0.1247, 0.7014], ["Ge", 0.6609, 0.1431, 0.9465], ["O", 0.4228, 0.5339, 0.6421], ["O", 0.4359, 0.0496, 0.7827], ["Ge", 0.6279, 0.7682, 0.746], ["N", 0.7347, 0.2666, 0.918], ["O", 0.7945, 0.8156, 0.585], ["O", 0.7836, 0.7258, 0.6941], ["O", 0.4653, 0.1522, 0.868], ["N", 0.9908, 0.551, 0.6619], ["N", 0.9064, 0.9873, 0.704], ["N", 0.3247, 0.4169, 0.9254], ["Ge", 0.1567, 0.9775, 0.908], ["O", 0.4057, 0.8592, 0.6379], ["O", 0.2426, 0.2503, 0.6932], ["Ge", 0.8203, 0.184, 0.899], ["O", 0.6633, 0.6317, 0.7408], ["O", 0.4999, 0.7275, 0.9191], ["O", 0.2322, 0.1932, 0.7871], ["O", 0.3091, 0.6314, 0.9629], ["O", 0.1956, 0.4708, 0.6937], ["O", 0.3227, 0.7619, 0.7963], ["Ge", 0.674, 0.8601, 0.9315], ["Ge", 0.9798, 0.8553, 0.7086], ["N", 0.8338, 0.9869, 0.8241], ["N", 0.9593, 0.7436, 0.6246], ["O", 0.5667, 0.1209, 0.7338], ["O", 0.5314, 0.546, 0.5897], ["N", 0.892, 0.4441, 0.842], ["O", 0.696, 0.0225, 0.9194], ["N", 0.1239, 0.2815, 0.9652], ["O", 0.338, 0.6277, 0.5936], ["O", 0.2651, 0.2638, 0.8774], ["O", 0.4951, 0.5078, 0.6912], ["O", 0.9443, 0.2077, 0.6296], ["O", 0.6481, 0.4046, 0.7244], ["Ge", 0.0729, 0.1845, 0.6144], ["O", 0.7924, 0.5662, 0.5873], ["Ge", 0.7328, 0.8648, 0.6927], ["Ge", 0.551, 0.4903, 0.6539], ["Ge", 0.6045, 0.2449, 0.7091], ["O", 0.1187, 0.0978, 0.9234], ["O", 0.202, 0.8531, 0.5927], ["Ge", 0.3993, 0.044, 0.749], ["Ge", 0.4487, 0.7516, 0.8839], ["Ge", 0.9552, 0.1381, 0.8408], ["O", 0.0496, 0.1761, 0.7492], ["Ge", 0.8074, 0.4232, 0.9392], ["N", 0.9302, 0.4301, 0.8229], ["N", 0.2732, 0.0216, 0.632], ["O", 0.7618, 0.929, 0.7585]]}, "structure_after_r2scan": {"lattice_angstrom": [[9.567, 5.524, 0.0], [-9.567, 5.524, 0.0], [0.0, 0.0, 50.477]], "sites_fractional": [["Ga", 0.9997, 0.4995, 0.5577], ["Ga", 0.17, 0.8317, 0.5551], ["Ga", 0.997, 0.9951, 0.5592], ["Ga", 0.1655, 0.3299, 0.5541], ["Ga", 0.3376, 0.6622, 0.5552], ["Ga", 0.3354, 0.1698, 0.5566], ["Ga", 0.5031, 0.4998, 0.5546], ["Ga", 0.6788, 0.8257, 0.5571], ["Ga", 0.4984, 0.9986, 0.5559], ["Ga", 0.6726, 0.3317, 0.5529], ["Ga", 0.8272, 0.6545, 0.5539], ["Ga", 0.8284, 0.1693, 0.5543], ["N", 0.171, 0.6652, 0.5439], ["N", 0.3325, 0.0009, 0.5433], ["N", 0.1649, 0.1627, 0.5437], ["N", 0.333, 0.4949, 0.5426], ["N", 0.5071, 0.831, 0.5457], ["N", 0.5051, 0.3336, 0.5433], ["N", 0.6673, 0.6618, 0.5406], ["N", 0.8358, 0.0031, 0.5447], ["N", 0.6592, 0.1604, 0.5411], ["N", 0.8392, 0.4938, 0.5414], ["N", 0.9993, 0.8289, 0.5449], ["N", 0.0008, 0.3346, 0.5432], ["Ga", 0.1668, 0.6661, 0.5047], ["Ga", 0.3334, 0.0008, 0.5045], ["Ga", 0.1661, 0.1656, 0.5048], ["Ga", 0.3334, 0.4992, 0.504], ["Ga", 0.5018, 0.8333, 0.5052], ["Ga", 0.5004, 0.3335, 0.5043], ["Ga", 0.6666, 0.6664, 0.5033], ["Ga", 0.8341, 0.0003, 0.5051], ["Ga", 0.6653, 0.1656, 0.5032], ["Ga", 0.8347, 0.4994, 0.5034], ["Ga", 0.0, 0.8336, 0.5051], ["Ga", 0.0002, 0.3344, 0.5044], ["N", 0.0, 0.5, 0.4917], ["N", 0.1667, 0.8333, 0.4917], ["N", 0.0, 0.0, 0.4917], ["N", 0.1667, 0.3333, 0.4917], ["N", 0.3333, 0.6667, 0.4917], ["N", 0.3333, 0.1667, 0.4917], ["N", 0.5, 0.5, 0.4917], ["N", 0.6667, 0.8333, 0.4917], ["N", 0.5, 0.0, 0.4917], ["N", 0.6667, 0.3333, 0.4917], ["N", 0.8333, 0.6667, 0.4917], ["N", 0.8333, 0.1667, 0.4917], ["Ga", 0.0, 0.5, 0.4529], ["Ga", 0.1667, 0.8333, 0.4529], ["Ga", 0.0, 0.0, 0.4529], ["Ga", 0.1667, 0.3333, 0.4529], ["Ga", 0.3333, 0.6667, 0.4529], ["Ga", 0.3333, 0.1667, 0.4529], ["Ga", 0.5, 0.5, 0.4529], ["Ga", 0.6667, 0.8333, 0.4529], ["Ga", 0.5, 0.0, 0.4529], ["Ga", 0.6667, 0.3333, 0.4529], ["Ga", 0.8333, 0.6667, 0.4529], ["Ga", 0.8333, 0.1667, 0.4529], ["N", 0.1667, 0.6667, 0.4403], ["N", 0.3333, 1.0, 0.4403], ["N", 0.1667, 0.1667, 0.4403], ["N", 0.3333, 0.5, 0.4403], ["N", 0.5, 0.8333, 0.4403], ["N", 0.5, 0.3333, 0.4403], ["N", 0.6667, 0.6667, 0.4403], ["N", 0.8333, 1.0, 0.4403], ["N", 0.6667, 0.1667, 0.4403], ["N", 0.8333, 0.5, 0.4403], ["N", 0.0, 0.8333, 0.4403], ["N", 1.0, 0.3333, 0.4403], ["Ga", 0.1667, 0.6667, 0.4015], ["Ga", 0.3333, 1.0, 0.4015], ["Ga", 0.1667, 0.1667, 0.4015], ["Ga", 0.3333, 0.5, 0.4015], ["Ga", 0.5, 0.8333, 0.4015], ["Ga", 0.5, 0.3333, 0.4015], ["Ga", 0.6667, 0.6667, 0.4015], ["Ga", 0.8333, 1.0, 0.4015], ["Ga", 0.6667, 0.1667, 0.4015], ["Ga", 0.8333, 0.5, 0.4015], ["Ga", 0.0, 0.8333, 0.4015], ["Ga", 1.0, 0.3333, 0.4015], ["N", 0.0, 0.5, 0.3888], ["N", 0.1667, 0.8333, 0.3888], ["N", 0.0, 0.0, 0.3888], ["N", 0.1667, 0.3333, 0.3888], ["N", 0.3333, 0.6667, 0.3888], ["N", 0.3333, 0.1667, 0.3888], ["N", 0.5, 0.5, 0.3888], ["N", 0.6667, 0.8333, 0.3888], ["N", 0.5, 0.0, 0.3888], ["N", 0.6667, 0.3333, 0.3888], ["N", 0.8333, 0.6667, 0.3888], ["N", 0.8333, 0.1667, 0.3888], ["Ga", 0.0, 0.5, 0.35], ["Ga", 0.1667, 0.8333, 0.35], ["Ga", 0.0, 0.0, 0.35], ["Ga", 0.1667, 0.3333, 0.35], ["Ga", 0.3333, 0.6667, 0.35], ["Ga", 0.3333, 0.1667, 0.35], ["Ga", 0.5, 0.5, 0.35], ["Ga", 0.6667, 0.8333, 0.35], ["Ga", 0.5, 0.0, 0.35], ["Ga", 0.6667, 0.3333, 0.35], ["Ga", 0.8333, 0.6667, 0.35], ["Ga", 0.8333, 0.1667, 0.35], ["N", 0.1667, 0.6667, 0.3374], ["N", 0.3333, 1.0, 0.3374], ["N", 0.1667, 0.1667, 0.3374], ["N", 0.3333, 0.5, 0.3374], ["N", 0.5, 0.8333, 0.3374], ["N", 0.5, 0.3333, 0.3374], ["N", 0.6667, 0.6667, 0.3374], ["N", 0.8333, 1.0, 0.3374], ["N", 0.6667, 0.1667, 0.3374], ["N", 0.8333, 0.5, 0.3374], ["N", 0.0, 0.8333, 0.3374], ["N", 1.0, 0.3333, 0.3374], ["H", 0.3333, 1.0, 0.3171], ["H", 0.1667, 0.1667, 0.3171], ["H", 0.3333, 0.5, 0.3171], ["H", 0.5, 0.8333, 0.3171], ["H", 0.6667, 0.6667, 0.3171], ["H", 0.6667, 0.1667, 0.3171], ["H", 0.8333, 0.5, 0.3171], ["H", 0.0, 0.8333, 0.3171], ["H", 1.0, 0.3333, 0.3171], ["Ga", 0.9974, 0.501, 0.9979], ["Ga", 0.1681, 0.8383, 0.0011], ["Ga", 0.9982, 0.9974, 0.0022], ["Ga", 0.1606, 0.3303, 0.0007], ["Ga", 0.329, 0.6639, 0.9991], ["Ga", 0.3322, 0.1724, 0.0016], ["Ga", 0.5006, 0.5079, 0.9999], ["Ga", 0.6628, 0.833, 0.9994], ["Ga", 0.4985, 0.0015, 0.0003], ["Ga", 0.6664, 0.3365, 0.0005], ["Ga", 0.8356, 0.6785, 0.9999], ["Ga", 0.8289, 0.1663, 0.0019], ["N", 0.1632, 0.6664, 0.0114], ["N", 0.3352, 0.0065, 0.0134], ["N", 0.1643, 0.1661, 0.0135], ["N", 0.3288, 0.4972, 0.0127], ["N", 0.4947, 0.8323, 0.0123], ["N", 0.5005, 0.3393, 0.0119], ["N", 0.667, 0.6712, 0.0131], ["N", 0.8315, 0.9999, 0.0122], ["N", 0.6646, 0.1687, 0.0133], ["N", 0.834, 0.507, 0.0109], ["N", 0.0031, 0.8361, 0.0143], ["N", 0.9959, 0.3355, 0.0126], ["Ga", 0.1662, 0.6661, 0.0508], ["Ga", 0.3338, 0.0007, 0.0518], ["Ga", 0.1666, 0.1668, 0.0522], ["Ga", 0.333, 0.4998, 0.0513], ["Ga", 0.4989, 0.8329, 0.0511], ["Ga", 0.5003, 0.3347, 0.0513], ["Ga", 0.6668, 0.6674, 0.0515], ["Ga", 0.8326, 0.9994, 0.0517], ["Ga", 0.6658, 0.1666, 0.0518], ["Ga", 0.8342, 0.5016, 0.0508], ["Ga", 0.0006, 0.8333, 0.0524], ["Ga", 0.9998, 0.3344, 0.0515], ["N", 0.0, 0.5, 0.0641], ["N", 0.1667, 0.8333, 0.0641], ["N", 0.0, 0.0, 0.0641], ["N", 0.1667, 0.3333, 0.0641], ["N", 0.3333, 0.6667, 0.0641], ["N", 0.3333, 0.1667, 0.0641], ["N", 0.5, 0.5, 0.0641], ["N", 0.6667, 0.8333, 0.0641], ["N", 0.5, 0.0, 0.0641], ["N", 0.6667, 0.3333, 0.0641], ["N", 0.8333, 0.6667, 0.0641], ["N", 0.8333, 0.1667, 0.0641], ["Ga", 0.0, 0.5, 0.1029], ["Ga", 0.1667, 0.8333, 0.1029], ["Ga", 0.0, 0.0, 0.1029], ["Ga", 0.1667, 0.3333, 0.1029], ["Ga", 0.3333, 0.6667, 0.1029], ["Ga", 0.3333, 0.1667, 0.1029], ["Ga", 0.5, 0.5, 0.1029], ["Ga", 0.6667, 0.8333, 0.1029], ["Ga", 0.5, 0.0, 0.1029], ["Ga", 0.6667, 0.3333, 0.1029], ["Ga", 0.8333, 0.6667, 0.1029], ["Ga", 0.8333, 0.1667, 0.1029], ["N", 0.1667, 0.6667, 0.1156], ["N", 0.3333, 1.0, 0.1156], ["N", 0.1667, 0.1667, 0.1156], ["N", 0.3333, 0.5, 0.1156], ["N", 0.5, 0.8333, 0.1156], ["N", 0.5, 0.3333, 0.1156], ["N", 0.6667, 0.6667, 0.1156], ["N", 0.8333, 1.0, 0.1156], ["N", 0.6667, 0.1667, 0.1156], ["N", 0.8333, 0.5, 0.1156], ["N", 0.0, 0.8333, 0.1156], ["N", 1.0, 0.3333, 0.1156], ["Ga", 0.1667, 0.6667, 0.1544], ["Ga", 0.3333, 1.0, 0.1544], ["Ga", 0.1667, 0.1667, 0.1544], ["Ga", 0.3333, 0.5, 0.1544], ["Ga", 0.5, 0.8333, 0.1544], ["Ga", 0.5, 0.3333, 0.1544], ["Ga", 0.6667, 0.6667, 0.1544], ["Ga", 0.8333, 1.0, 0.1544], ["Ga", 0.6667, 0.1667, 0.1544], ["Ga", 0.8333, 0.5, 0.1544], ["Ga", 0.0, 0.8333, 0.1544], ["Ga", 1.0, 0.3333, 0.1544], ["N", 0.0, 0.5, 0.167], ["N", 0.1667, 0.8333, 0.167], ["N", 0.0, 0.0, 0.167], ["N", 0.1667, 0.3333, 0.167], ["N", 0.3333, 0.6667, 0.167], ["N", 0.3333, 0.1667, 0.167], ["N", 0.5, 0.5, 0.167], ["N", 0.6667, 0.8333, 0.167], ["N", 0.5, 0.0, 0.167], ["N", 0.6667, 0.3333, 0.167], ["N", 0.8333, 0.6667, 0.167], ["N", 0.8333, 0.1667, 0.167], ["Ga", 0.0, 0.5, 0.2058], ["Ga", 0.1667, 0.8333, 0.2058], ["Ga", 0.0, 0.0, 0.2058], ["Ga", 0.1667, 0.3333, 0.2058], ["Ga", 0.3333, 0.6667, 0.2058], ["Ga", 0.3333, 0.1667, 0.2058], ["Ga", 0.5, 0.5, 0.2058], ["Ga", 0.6667, 0.8333, 0.2058], ["Ga", 0.5, 0.0, 0.2058], ["Ga", 0.6667, 0.3333, 0.2058], ["Ga", 0.8333, 0.6667, 0.2058], ["Ga", 0.8333, 0.1667, 0.2058], ["N", 0.1667, 0.6667, 0.2185], ["N", 0.3333, 1.0, 0.2185], ["N", 0.1667, 0.1667, 0.2185], ["N", 0.3333, 0.5, 0.2185], ["N", 0.5, 0.8333, 0.2185], ["N", 0.5, 0.3333, 0.2185], ["N", 0.6667, 0.6667, 0.2185], ["N", 0.8333, 1.0, 0.2185], ["N", 0.6667, 0.1667, 0.2185], ["N", 0.8333, 0.5, 0.2185], ["N", 0.0, 0.8333, 0.2185], ["N", 1.0, 0.3333, 0.2185], ["H", 0.3333, 1.0, 0.2387], ["H", 0.1667, 0.1667, 0.2387], ["H", 0.3333, 0.5, 0.2387], ["H", 0.5, 0.8333, 0.2387], ["H", 0.6667, 0.6667, 0.2387], ["H", 0.6667, 0.1667, 0.2387], ["H", 0.8333, 0.5, 0.2387], ["H", 0.0, 0.8333, 0.2387], ["H", 1.0, 0.3333, 0.2387], ["O", 0.247, 0.7153, 0.6885], ["Ge", 0.3517, 0.9414, 0.6144], ["Ge", 0.4795, 0.63, 0.6131], ["O", 0.675, 0.4783, 0.6739], ["Ge", 0.0865, 0.9071, 0.6141], ["Ge", 0.3578, 0.4303, 0.8897], ["O", 0.3953, 0.3043, 0.8278], ["N", 0.3005, 0.1256, 0.7366], ["O", 0.5757, 0.8142, 0.6109], ["Ge", 0.2201, 0.2412, 0.9417], ["Ge", 0.3994, 0.5733, 0.945], ["O", 0.5296, 0.9596, 0.83], ["O", 0.7837, 0.8349, 0.9182], ["O", 0.4868, 0.0176, 0.592], ["N", 0.4924, 0.032, 0.9628], ["N", 0.1427, 0.9283, 0.6925], ["O", 0.2089, 0.5691, 0.6394], ["O", 0.6652, 0.8687, 0.6612], ["O", 0.3116, 0.0196, 0.9182], ["Ge", 0.1417, 0.5591, 0.6715], ["Ge", 0.9821, 0.3034, 0.9487], ["O", 0.5165, 0.5499, 0.9642], ["Ge", 0.2522, 0.3007, 0.8113], ["Ge", 0.7719, 0.6832, 0.6073], ["O", 0.6738, 0.3259, 0.9636], ["O", 0.6589, 0.0942, 0.6368], ["N", 0.0407, 0.0276, 0.5968], ["O", 0.1621, 0.9545, 0.8735], ["Ge", 0.3067, 0.5263, 0.765], ["O", 0.4545, 0.6949, 0.7624], ["Ge", 0.288, 0.3998, 0.7041], ["O", 0.1474, 0.3413, 0.5928], ["O", 0.0972, 0.2515, 0.8273], ["O", 0.016, 0.8049, 0.9176], ["Ge", 0.3298, 0.0144, 0.9521], ["O", 0.9666, 0.2622, 0.915], ["Ge", 0.6392, 0.5415, 0.7092], ["O", 0.7598, 0.5656, 0.9273], ["O", 0.6359, 0.8584, 0.9647], ["O", 0.8124, 0.172, 0.964], ["Ge", 0.1641, 0.5029, 0.6079], ["O", 0.4396, 0.1537, 0.6875], ["O", 0.7363, 0.2725, 0.6895], ["Ge", 0.2195, 0.214, 0.753], ["Ge", 0.8582, 0.7456, 0.9341], ["O", 0.9923, 0.6885, 0.7129], ["O", 0.2824, 0.8547, 0.7368], ["Ge", 0.318, 0.961, 0.863], ["O", 0.3161, 0.1734, 0.9626], ["O", 0.3622, 0.2317, 0.5909], ["N", 0.0252, 0.5238, 0.5958], ["O", 0.9726, 0.8744, 0.744], ["O", 0.193, 0.2276, 0.6371], ["O", 0.1844, 0.8733, 0.9655], ["O", 0.8673, 0.7749, 0.968], ["Ge", 0.9392, 0.5583, 0.6238], ["Ge", 0.9074, 0.9912, 0.7418], ["O", 0.3367, 0.5682, 0.8769], ["O", 0.5772, 0.8038, 0.7125], ["Ge", 0.5783, 0.9143, 0.6382], ["O", 0.3417, 0.8345, 0.881], ["O", 0.2726, 0.924, 0.83], ["O", 0.6031, 0.8405, 0.8705], ["Ge", 0.3898, 0.9114, 0.8081], ["N", 0.7733, 0.3821, 0.6302], ["Ge", 0.792, 0.2342, 0.6194], ["O", 0.7873, 0.2307, 0.5854], ["N", 0.3009, 0.3978, 0.74], ["O", 0.1599, 0.5433, 0.7603], ["Ge", 0.1317, 0.6704, 0.7776], ["Ge", 0.7899, 0.4086, 0.6665], ["O", 0.9672, 0.4564, 0.9587], ["O", 0.4783, 0.313, 0.6417], ["O", 0.3161, 0.4654, 0.7963], ["Ge", 0.1756, 0.7949, 0.7079], ["O", 0.5132, 0.4329, 0.8785], ["Ge", 0.6868, 0.9801, 0.845], ["N", 0.8055, 0.1408, 0.8648], ["Ge", 0.4091, 0.2722, 0.8608], ["Ge", 0.3271, 0.2011, 0.6244], ["O", 0.6533, 0.6347, 0.6341], ["Ge", 0.2728, 0.1059, 0.7006], ["Ge", 0.6528, 0.151, 0.9463], ["O", 0.402, 0.5184, 0.6403], ["O", 0.4237, 0.0314, 0.7823], ["Ge", 0.6059, 0.7582, 0.7447], ["N", 0.7217, 0.2726, 0.9179], ["O", 0.7844, 0.8126, 0.5857], ["O", 0.7671, 0.7136, 0.6944], ["O", 0.4489, 0.1398, 0.8669], ["N", 0.9753, 0.5389, 0.6612], ["N", 0.8968, 0.9745, 0.7046], ["N", 0.3171, 0.4137, 0.9248], ["Ge", 0.1404, 0.9709, 0.907], ["O", 0.3991, 0.8633, 0.6397], ["O", 0.2273, 0.2314, 0.6919], ["Ge", 0.8007, 0.1869, 0.8976], ["O", 0.6345, 0.6167, 0.7398], ["O", 0.4863, 0.7241, 0.9193], ["O", 0.2395, 0.1868, 0.7858], ["O", 0.3003, 0.6245, 0.9632], ["O", 0.1693, 0.4401, 0.6898], ["O", 0.2976, 0.7426, 0.7961], ["Ge", 0.6572, 0.8656, 0.9313], ["Ge", 0.9631, 0.838, 0.7091], ["N", 0.8202, 0.9808, 0.8254], ["N", 0.9428, 0.7347, 0.6236], ["O", 0.5514, 0.1079, 0.7333], ["O", 0.5316, 0.5553, 0.5891], ["N", 0.9897, 0.4814, 0.8557], ["O", 0.6738, 0.0257, 0.9207], ["N", 0.1107, 0.2722, 0.9647], ["O", 0.3284, 0.6234, 0.5931], ["O", 0.2555, 0.2594, 0.8766], ["O", 0.4744, 0.4962, 0.6898], ["O", 0.9411, 0.2197, 0.6291], ["O", 0.6214, 0.3894, 0.7238], ["Ge", 0.0613, 0.1822, 0.614], ["O", 0.7773, 0.5577, 0.5867], ["Ge", 0.7241, 0.8588, 0.6924], ["Ge", 0.5318, 0.4802, 0.6538], ["Ge", 0.5863, 0.2315, 0.7087], ["O", 0.1086, 0.0956, 0.9223], ["O", 0.1897, 0.8455, 0.5931], ["Ge", 0.3844, 0.0294, 0.7491], ["Ge", 0.4376, 0.7477, 0.8829], ["Ge", 0.9663, 0.0959, 0.8469], ["O", 0.038, 0.159, 0.7498], ["Ge", 0.7977, 0.4364, 0.9379], ["N", 0.0048, 0.4961, 0.8343], ["N", 0.2574, 0.0148, 0.6317], ["O", 0.7433, 0.9147, 0.7578]]}, "definitions": "The barrier for holes is the channel's valence edge less the insulator's, and that for electrons is the insulator's conduction edge less the channel's. By our own rule, the glass's valence edge passes over one filled level for every 20 anions, which in oxides usually puts it 0.2 to 0.7 eV under the highest, and with nitrogen can put it further. Its conduction edge passes over up to as many empty levels that are spread over fewer than ten atoms.", "notes_on_the_results": {"why_null": "Most of this design's stacks have no gap, so charge can cross their interfaces and pin the line-up. The mean barriers are left null, as are those of each stack with no gap."}, "run_times": ["r²SCAN and HSE06 on the channel's crystal (4 atoms): 11 s on 16 vCPUs (Intel Xeon).", "melt, quench and vibrations of the glass with PET-MAD, 6 runs (118 atoms): 2,355 to 3,164 s each on 4 vCPUs (AMD EPYC, Intel Xeon).", "r²SCAN relaxation of the glass in the DFT code, 6 runs (118 atoms): 177 to 550 s each on 16 vCPUs (AMD EPYC, Intel Xeon).", "levels of the glass in the DFT code, once with HSE06 and twice with dielectric-dependent PBE0, 6 runs (118 atoms): 454 to 1,623 s each on 16 vCPUs (AMD EPYC, Intel Xeon).", "melt and quench of the insulator on the channel with PET-MAD, 10 runs (300 atoms): 573 to 1,973 s each on 16 vCPUs (AMD EPYC, Intel Xeon).", "r²SCAN relaxation of the stack in the DFT code, 10 runs (390 atoms): 451 to 2,076 s each on 16 vCPUs (AMD EPYC, Intel Xeon)."]}